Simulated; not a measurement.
{"formula": "VOF3", "space_group": "Cm", "property": "orbital make-up of the electronic states", "method": {"name": "r²SCAN+rVV10, with Löwdin's projections of the states", "program": "our DFT code", "known_error": "In our tests on 61 crystals, our DFT code and VASP agreed within 0.05 eV on a centre and 1 point on a share nine times in ten, but another choice of orbitals often changes a share by 10 to 60% of itself, and typically moves a centre by 0.1 eV, or by 0.3 for an early metal's d and 0.7 for a metal's p."}, "notes": ["Our DFT code projects the states on free atoms' orbitals, made orthogonal by Löwdin's method, and our own script averages over energy, so counts and shares are approximate.", "A shell's centre is the mean energy of the middle 80% of its filled states, over all its element's atoms, and its marks are the means around their 10% and 90% points. Its count includes its share of the bonds, so a formally empty shell has one too.", "What a shell has below the lowest energy that is counted, as in the 2s bands of N, O and F, is left out, so its count can be short.", "Energies are from the valence-band top, and states are counted down to −12 eV. A shell may have gaps between its marks, so its centre is a mean and needn't be a level. Weight in a distant band can pull a mark far out, and the centre too.", "The shares of the highest filled and the lowest empty state are means over any states that are degenerate with them. Those within 0.3 eV can differ, since a flatter band nearby can outweigh that state.", "The rest of the states lies in shells that aren't named, such as most elements' outer s, or in no orbital, as between the atoms. Most metals' empty p shells aren't projected on, so their neighbours' counts and shares take in part of that weight.", "The remaining notes are on the crystal's structure and ground state.", "In our tests on thirteen oxides of pentavalent V, the gap in r²SCAN was from 13% narrower than the measured one to 30% wider, and more often wider."], "structure": {"cell": {"a": 12.159, "b": 7.832, "c": 5.564, "beta": 114.31}, "sites": [["V", "2a", 0, 0, 0], ["V", "2a", 0.2467, 0, 0.6805], ["V", "2a", 0.4959, 0, 0.4853], ["V", "2a", 0.7463, 0, 0.2443], ["O", "2a", 0.0975, 0, 0.2986], ["O", "2a", 0.3477, 0, 0.5644], ["O", "2a", 0.5906, 0, 0.7789], ["O", "2a", 0.8361, 0, 0.5422], ["F", "2a", 0.0897, 0, 0.8193], ["F", "2a", 0.3338, 0, 0.0194], ["F", "2a", 0.5935, 0, 0.3017], ["F", "2a", 0.8498, 0, 0.0795], ["F", "4b", 0.2032, 0.2123, 0.6583], ["F", "4b", 0.209, 0.2862, 0.1666], ["F", "4b", 0.457, 0.2881, 0.9285], ["F", "4b", 0.4576, 0.2132, 0.4072]], "relaxed_in": "r²SCAN+rVV10", "starting_structure": "a calculated one from the Materials Project"}, "values": {"filled_shells": {"V 3d": {"electrons_per_atom": 2.7, "centre_eV": -3.23, "lower_mark_eV": -4.5, "upper_mark_eV": -1.2}, "O 2p": {"electrons_per_atom": 4.5, "centre_eV": -1.78, "lower_mark_eV": -3.8, "upper_mark_eV": -0.3}, "F 2p": {"electrons_per_atom": 5.4, "centre_eV": -2.36, "lower_mark_eV": -4.2, "upper_mark_eV": -0.8}}, "shares_within_0.3_eV_of_the_valence_band_top_percent": {"O 2p": 49, "F 2p": 46, "V 3d": 4, "the rest": 1}, "shares_within_0.3_eV_of_the_conduction_band_bottom_percent": {"V 3d": 75, "F 2p": 18, "O 2p": 5, "the rest": 2}, "shares_of_the_highest_filled_state_percent": {"O 2p": 49, "F 2p": 47, "V 3d": 3, "the rest": 1}, "shares_of_the_lowest_empty_state_percent": {"V 3d": 77, "F 2p": 21, "the rest": 1}}, "ground_state": {"method": "r²SCAN+rVV10", "program": "our DFT code", "energy_above_hull_meV_per_atom": 17, "magnetic_order": "none"}, "notes_on_the_results": {"notes": ["The remaining notes are on the crystal's structure and ground state.", "The crystal's relaxation began in space group P1 with 20 atoms in the primitive cell, and ended within 0.03 Å of the higher symmetry of space group Cm.", "The crystal lies 17 meV per atom above another structure of this formula, one from our own calculations in space group P2_1/c."]}, "run_times": {"this_property": ["Our DFT code, r²SCAN+rVV10 single point with density of states (20 atoms, 80 k-points, 891-point k-mesh for the density of states): 1.8 min on 16 vCPUs (AMD EPYC)."]}}